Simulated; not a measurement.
{"formula": "HoMgSn", "space_group": "I4/mmm", "property": "surface energy and work function", "of": {"face": "(1 1 0)", "termination": "half a plane of Mg, with HoSn at 1.54 Å beneath it as cut"}, "method": {"name": "r²SCAN on a slab", "program": "our DFT code", "known_error": "In our r²SCAN tests, work functions were 0.2 eV too low on average and up to 0.7 (37 faces of 16 crystals), and five elements' mean surface energies within 21% of measurement; compounds' are untested."}, "notes": ["The surface stress is rough: in our test on one face of a metal, it went from 0.8 to 1.9 N/m with the mesh and the thickness.", "The cut leaves half of one plane on each side, and a face that ends in a whole plane can have very different values.", "The cut breaks 8.2 Ho–Mg (3.42 Å), 8.2 Ho–Sn (3.12 Å), 8.2 Mg–Sn (3.07 Å) and 4.1 Mg–Mg (3.09 Å) bonds per nm², for the two new faces together.", "The slab is bare and stoichiometric. A learned potential (PET-OMat) chose its cut and starting positions, from which r²SCAN relaxed it. A reconstruction may have been missed, and no other thickness was tried.", "The values leave out spin–orbit coupling.", "The remaining notes are on the crystal's structure and ground state.", "Ho is calculated as trivalent, with its 4f electrons held in the core, so their moment and levels are left out. Its PAW file is pslibrary's, regenerated with an added f projector that was set by agreement with VASP.", "The ground state's values with spin–orbit coupling are our DFT code's without it, plus the changes that VASP finds in r²SCAN, since our DFT code can't add it with our PAW files that hold 4f electrons in the core."], "caution": "The crystal's structure or ground state is in some doubt; see the notes after the results.", "structure": {"cell": {"a": 4.368, "c": 15.801}, "sites": [["Ho", "4e", 0, 0, 0.1664], ["Mg", "4c", 0, 0.5, 0], ["Sn", "4e", 0, 0, 0.3633]], "relaxed_in": "r²SCAN", "starting_structure": "a calculated one from the Materials Project", "slab": {"atoms": 60, "thickness_A": 15.4, "surface_cell": {"a": 6.18, "b": 15.8, "gamma": 90.0}}}, "values": {"surface_energy_J_per_m2": 1.01, "work_function_eV": 3.9, "tensile_surface_stress_averaged_over_directions_N_per_m": 0.6, "outer_atoms_move_out_from_slab_middle_A": {"Mg": -0.16}}, "ground_state": {"method": "r²SCAN", "program": "our DFT code", "energy_above_hull_meV_per_atom": 0, "magnetic_order_without_4f_moments": "none"}, "notes_on_the_results": {"notes": ["Another cut of this face gives 1.02 J/m², as the mean of its two sides.", "The remaining notes are on the crystal's structure and ground state.", "Learned potentials relaxed some other structures of this formula and put them higher, and DFT didn't calculate them, so one may still be lower."]}, "run_times": {"this_property": ["The learned potential PET-OMat, first guess at the structure, which DFT may not use (6 atoms): 11 s on 4 vCPUs (AMD EPYC).", "The learned potential PET-OMat, screening and relaxations of candidate slabs, 3 runs (at most 112 atoms): from 35 s (1 face) to 2.7 min (12 faces) on 16 vCPUs, summing to 4.0 min.", "Our DFT code, r²SCAN relaxation in a fixed cell, 5 runs (cell with vacuum): from 9 s (12 atoms, 81 k-points, 4 steps) to 93 s (48 atoms, 27 k-points, 5 steps) on 16 vCPUs, summing to 5.2 min.", "Our DFT code, r²SCAN single point, 4 runs: from 35 s (12 atoms, 169 k-points, cell with vacuum) to 93 s (6 atoms, 1,456 k-points) on 4 vCPUs (AMD EPYC), summing to 4.1 min.", "Our DFT code, r²SCAN single point, 6 runs: from 28 s (12 atoms, 832 k-points) to 2.9 min (60 atoms, 36 k-points, cell with vacuum) on 16 vCPUs (AMD EPYC), summing to 7.5 min.", "Together these used 4.7 vCPU-hours.", "These runs were for 5 cuts of its faces together."]}}